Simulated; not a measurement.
{"formula": "ZrSe", "space_group": "P6_3/mmc", "property": "band gap", "method": {"name": "HSE06, without phonons or spin–orbit coupling", "program": "dft", "known_error": "In our tests HSE06 closed several narrow gaps, of up to 0.3 eV, and an optical one of 0.75 eV. A zero can also be false where the real crystal has a lower symmetry."}, "notes": ["The calculation keeps the crystal's symmetry, so it could miss a gap that needs orbitals or charges to order, or atoms to pair."], "structure": {"cell": {"a": 3.523, "c": 7.431}, "sites": [["Zr", "2a", 0, 0, 0], ["Se", "2c", "1/3", "2/3", 0.25]], "relaxed_in": "r²SCAN", "starting_structure": "a calculated one from the Alexandria database"}, "values": {"band_gap_eV": 0.0}, "ground_state": {"method": "r²SCAN", "program": "dft", "energy_above_hull_meV_per_atom": 104, "band_gap_eV": 0.0, "magnetic_order": "none"}, "notes_on_the_results": {"notes": ["The remaining notes are on the crystal's structure and ground state.", "The crystal lies 104 meV per atom above another structure of this formula, one from the Materials Project in space group P-6m2."]}, "run_times": {"this_property": ["HSE06 single point with band energies (4 atoms, 256 k-points, bands at 8 k-points): 18 s on 16 vCPUs (AMD EPYC)."]}}